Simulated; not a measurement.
{"formula": "C16H14N2O4", "space_group": "P-1", "property": "relaxed structure and formation energy", "method": {"name": "r²SCAN+rVV10", "program": "dft", "known_error": "On molecular and organic crystals with hydrogen in our tests, none with a Hubbard U, it put 14 formation energies 0.1 eV per atom below their measured enthalpies, and made volumes 5% too small, on average. Its competing phases and elements may have used any of our builds. Put on one zero, their energies agreed within 0.13 meV per atom in nine of ten, but about one magnetic run in fifty ended in another state."}, "notes": ["The hull is built from a list of measured and predicted phases of these elements, in the same method. Most of those were relaxed by a learned potential and then loosely by DFT, which in a few left the potential's cell as it was.", "The formation energy leaves out zero-point energy, which matters with so much hydrogen.", "The cohesive energy is relative to free atoms, and not to free molecules.", "An organic compound can lie far above the hull and still keep, since its bonds change only over high barriers.", "The groups are judged by their atoms' distances, and leave out bonds to metals.", "A label such as C1 counts that element's sites, in the structure's order.", "The formation energy is relative to graphite, H₂ molecules, O₂ molecules and N₂ molecules.", "Our list of phases has no other structure of this formula, so none was compared.", "In a crystal of molecules, the gap in r²SCAN+rVV10 was typically 35 to 45% narrower than by G₀W₀ in our tests."], "values": {"formation_energy_eV_per_atom": -0.225, "energy_above_hull_meV_per_atom": 215, "cohesive_energy_eV_per_atom": 5.14, "band_gap_eV": 2.75, "gap_is_direct": true, "least_direct_gap_eV": 2.75, "density_g_per_cm3": 1.51, "volume_Å3_per_atom": 9.09, "magnetic_order": "none", "covalent_groups_of_non_metals_per_formula_unit": {"C6H6O4": 1, "C10H8N2": 1}, "dimensions_of_bonding": 0, "is_polar": false, "nearest_neighbours_Å": {"H–O": 1.05, "C–H": 1.08, "C–O": 1.23, "C–N": 1.33, "C–C": 1.34}, "neighbours": {"C1, C2, C5 and C6": "1 H at 1.08 to 1.09 Å and 2 C at 1.34 to 1.47 Å (C–C–C 120 to 122°)", "C3": "2 O at 1.23 and 1.32 Å (124° apart) and 1 C at 1.47 Å", "C4 and C8": "1 H at 1.08 to 1.09 Å, 1 N at 1.33 to 1.34 Å and 1 C at 1.38 Å (N–C–C 123°)", "C7": "3 C (2 at 1.40 and 1 at 1.48 Å)", "H1, H2, H4, H5, H6 and H7": "1 C at 1.08 to 1.09 Å", "H3": "1 O at 1.05 Å, facing 1 N at 1.54 Å (O–H···N 168°)", "O1": "1 H at 1.05 Å and 1 C at 1.32 Å", "O2": "1 C at 1.23 Å", "N": "2 C at 1.33 and 1.34 Å (118° apart)"}, "lowest_mixture_of_other_formulas": [{"formula": "C", "share_of_atoms": 0.444}, {"formula": "NH3·H2O", "space_group": "Pbca", "share_of_atoms": 0.389, "formation_energy_eV_per_atom": -0.675}, {"formula": "H2O", "space_group": "R-3", "share_of_atoms": 0.167, "formation_energy_eV_per_atom": -1.067, "structure_is_from": "the Materials Project"}], "energy_above_that_mixture_meV_per_atom": 215}, "measured": ["Measured at 173 K: a = 5.848 Å, b = 7.635 Å, c = 8.468 Å, α = 91.84°, β = 92.58° and γ = 111.91° (Moon and Park, Acta Crystallographica E, 2012; COD 2234403). The relaxed volume is 6.5% smaller. In the measured cell, the relaxed fractional coordinates put every atom but H within 0.09 Å of its measured place, and every H within 0.22 Å. A measured place of H is often rough, above all where it was found with X-rays, which hardly see H and put it too near the atom that it is bonded to.", "Measured: volume 9.72 Å³/atom (173 K, diffraction)."], "structure": {"cell": {"a": 5.899, "b": 7.501, "c": 8.096, "alpha": 93.99, "beta": 93.9, "gamma": 113.04}, "sites": [["C", "2i", 0.0012, 0.217, 0.4082], ["C", "2i", 0.0793, 0.951, 0.5213], ["C", "2i", 0.166, 0.6881, 0.6409], ["C", "2i", 0.2212, 0.2701, 0.9824], ["C", "2i", 0.295, 0.1335, 0.0476], ["C", "2i", 0.4417, 0.8288, 0.1692], ["C", "2i", 0.4637, 0.0766, 0.9693], ["C", "2i", 0.4749, 0.3068, 0.7737], ["H", "2i", 0.0891, 0.3152, 0.0409], ["H", "2i", 0.1928, 0.2857, 0.3818], ["H", "2i", 0.1801, 0.4798, 0.7723], ["H", "2i", 0.2186, 0.0722, 0.1581], ["H", "2i", 0.2723, 0.0178, 0.4966], ["H", "2i", 0.3081, 0.8607, 0.2371], ["H", "2i", 0.4579, 0.6229, 0.3361], ["O", "2i", 0.0611, 0.5461, 0.7341], ["O", "2i", 0.3774, 0.7358, 0.6018], ["N", "2i", 0.3063, 0.3537, 0.8463]], "relaxed_in": "r²SCAN+rVV10", "before_relaxation": {"source": "a measured one from the Crystallography Open Database", "space_group": "P-1", "cell": {"a": 5.848, "b": 7.635, "c": 8.468, "alpha": 91.84, "beta": 92.58, "gamma": 111.91}, "sites": [["C", "2i", 0.0033, 0.216, 0.4098], ["C", "2i", 0.0786, 0.9491, 0.5221], ["C", "2i", 0.1653, 0.6877, 0.6395], ["C", "2i", 0.2266, 0.2745, 0.9832], ["C", "2i", 0.3007, 0.1385, 0.0477], ["C", "2i", 0.4536, 0.8387, 0.1712], ["C", "2i", 0.4615, 0.0757, 0.9688], ["C", "2i", 0.4627, 0.2968, 0.7725], ["H", "2i", 0.1161, 0.315, 0.0389], ["H", "2i", 0.174, 0.2738, 0.3923], ["H", "2i", 0.184, 0.487, 0.771], ["H", "2i", 0.2419, 0.0882, 0.1458], ["H", "2i", 0.2485, 0.0031, 0.5013], ["H", "2i", 0.3389, 0.873, 0.2281], ["H", "2i", 0.4776, 0.6468, 0.3234], ["O", "2i", 0.0595, 0.5505, 0.7339], ["O", "2i", 0.3746, 0.7314, 0.5996], ["N", "2i", 0.3031, 0.3514, 0.8466]]}}, "notes_on_the_results": {"notes": ["DFT reaches this structure both by itself and after a learned potential has taken the relaxation's first steps. No distortion of lower symmetry was looked for, except any that an order of spins or orbitals brings, so the crystal may be unstable against one.", "Its volume ends 7% smaller than in the measured structure from which it began. The calculation leaves out thermal and zero-point expansion.", "The strongest bonds, judged by their lengths, form separate C₁₀H₈N₂ and C₆H₆O₄ groups, and the shortest contact between those is H–N at 1.54 Å. Between atoms other than H it is O–N at 2.58 Å.", "No moments survive from a start with parallel spins.", "The band gap is direct, at the zone-boundary point k = (0.5, 0, −0.5). Here k is in the reciprocal axes of the conventional cell."]}, "run_times": {"relaxation_and_ground_state": ["The learned potential PET-MAD, first guess at the structure, which DFT may not use (36 atoms): 21 s on 4 vCPUs (AMD EPYC).", "r²SCAN+rVV10 single point, 2 runs (36 atoms, 30 k-points, spin-polarised): 8 to 13 s each on 16 vCPUs (Intel Xeon).", "r²SCAN+rVV10 relaxation, 5 runs (36 atoms): from 14 s (36 k-points, 2 steps) to 45 s (30 k-points, 17 steps) on 16 vCPUs, summing to 1.9 min.", "r²SCAN+rVV10 single point with band energies, 3 runs (36 atoms, 36 k-points): from 7 s (bands at 131 k-points) to 11 s (bands at 24 k-points) on 16 vCPUs, summing to 28 s.", "Together these used 46 vCPU-minutes."]}}